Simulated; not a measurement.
{"formula": "K3Fe2O4", "space_group": "Fdd2", "property": "a calculation that gave no result", "of": {"calculation": "a slab", "settings": {"faces": 3, "most_electrons": 3000, "hybrid_electrons": 1650, "states": true, "thickness": 12, "hybrid": true}, "face": "(0 1 1)", "cut": "1 of 2"}, "method": {"name": "a slab, for the crystal as relaxed in r²SCAN+U (U = 2.5 eV on Fe)", "program": "dft"}, "notes": ["The remaining notes are on the crystal's structure and ground state.", "In our tests on oxides, the gap in r²SCAN with a U missed measured ones by 0.5 eV on average, and was about as often too wide as too narrow.", "r²SCAN+U can choose the wrong magnetic order, or give one to a crystal that really has none.", "With a U, an order of the d orbitals can distort a crystal far more than it really does."], "caution": "Some of these results are doubtful; see the notes after them.", "structure": {"cell": {"a": 5.985, "b": 11.438, "c": 16.758}, "sites": [["K", "8a", 0, 0, 0], ["K", "8a", 0, 0, 0.218], ["K", "8a", 0, 0, 0.606], ["Fe", "8a", 0, 0, 0.414], ["Fe", "8a", 0, 0, 0.8001], ["O", "16b", 0.0159, 0.1825, 0.1121], ["O", "16b", 0.1201, 0.1188, 0.7343]], "relaxed_in": "r²SCAN+U (U = 2.5 eV on Fe)", "starting_structure": "a measured one from the Crystallography Open Database"}, "ground_state": {"method": "r²SCAN+U", "program": "dft", "energy_above_hull_meV_per_atom": 36, "magnetic_order": "ferrimagnetic"}, "notes_on_the_results": {"notes": ["Those differ slightly, which adds to the error of any difference between the runs, and can by itself fail a check.", "The slab of (0 1 1) gave no values. A run needed more time or memory than it was given.", "The remaining notes are on the crystal's structure and ground state.", "The crystal's relaxation began in space group Fddd with 18 atoms in the primitive cell, and didn't keep that symmetry.", "The lowest calculated mixture of competing phases rests on the fitted energy of Fe, with which that metal's compounds are usually off by 0.1 eV for each of its atoms, and seldom by over 0.3. Alloys and other metal-rich compounds of Fe are left out in r²SCAN+U, and one of them might lower the mixture."]}, "run_times": {"this_calculation": ["The learned potential PET-OMat, first guess at the structure, which DFT may not use (18 atoms): 8 s on 4 vCPUs (Intel Xeon).", "The learned potential PET-OMat, screening and relaxations of candidate slabs, 4 runs: from 1.8 min (at most 96 atoms, 1 face) to 6.8 min (at most 96 atoms, 14 faces) on 16 vCPUs (AMD EPYC), summing to 16 min.", "r²SCAN+U single point, with its SCF unconverged, 4 runs (spin-polarised, cell with vacuum): from 27 min (72 atoms, 12 k-points) to 78 min (90 atoms, 8 k-points) on 16 vCPUs, summing to 3.2 h.", "r²SCAN+U single point (72 atoms, 12 k-points, spin-polarised, cell with vacuum): 86 min on 32 vCPUs (Intel Xeon).", "r²SCAN+U single point, 2 runs (spin-polarised, cell with vacuum): 3.2 min (36 atoms, 20 k-points) and 25 min (90 atoms, 8 k-points) on 16 vCPUs.", "r²SCAN+U single point, 3 runs (18 atoms, spin-polarised): from 53 s (48 k-points) to 76 s (60 k-points) on 4 vCPUs (Intel Xeon), summing to 3.4 min.", "r²SCAN+U single point, 6 runs (spin-polarised): from 27 s (18 atoms, 120 k-points) to 44 min (72 atoms, 63 k-points, cell with vacuum) on 16 vCPUs, summing to 64 min.", "r²SCAN+U single point (72 atoms, 63 k-points, spin-polarised, cell with vacuum): 12 min on 32 vCPUs (AMD EPYC).", "r²SCAN+U relaxation in a fixed cell, 3 runs (spin-polarised): from 47 s (18 atoms, 60 k-points, 8 steps) to 3.9 min (54 atoms, 6 k-points, cell with vacuum, 9 steps) on 16 vCPUs, summing to 6.0 min.", "r²SCAN+U single point, out of memory, 2 runs (90 atoms, 8 k-points, spin-polarised, cell with vacuum): 6 s each on 16 vCPUs (AMD EPYC).", "r²SCAN+U single point, unfinished (90 atoms, 60 k-points, spin-polarised, cell with vacuum): 34 min on 32 vCPUs (Intel Xeon).", "r²SCAN+U relaxation in a fixed cell (36 atoms, 6 k-points, spin-polarised, cell with vacuum, 7 steps): 12 min on 16 vCPUs (Intel Xeon).", "r²SCAN+U single point with band energies (18 atoms, 24 k-points, bands at 1 k-point, spin-polarised): 26 s on 4 vCPUs (Intel Xeon).", "HSE06 single point with band energies (18 atoms, 24 k-points, bands at 1 k-point, spin-polarised): 87 s on 16 vCPUs (AMD EPYC).", "Together these used 155 vCPU-hours."]}}